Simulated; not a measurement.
{"material": "amorphous SiO₂/largely crystalline HfO₂ with an oxide layer of 75% Mg and 25% Ge", "family": "dipole layers between amorphous silica and largely crystalline hafnia", "design": {"dopant": "Ge", "codopant": "Mg", "share": 75}, "added_cations_1e14_per_cm2": {"Ge": 1.81, "Mg": 5.44}, "method": "Learned potentials made this structure. NEP89 quenched the two films, and PET-MAD relaxed them, and then, with every mass set to 25 u, melted the middle of the stack at 5000 K, held it at 3200 K for 4.5 ps, cooled it to 1400 K in 9 ps and then to 100 K, and relaxed it. r²SCAN at 500 eV (PAW, Γ point, dipole correction) then relaxed it for up to 12 steps, towards 0.12 eV/Å. Atoms tagged 0 stayed where the potentials put them, and those tagged 2 moved as one body. The undoped stacks' and crystalline oxides' values were calculated beforehand in the DFT code, with the same PAW files. A threshold shift is the vacuum step of a blank, which is the same stack with a layer of HfO₂, less this stack's.", "check_against_measurements": "This method missed its check: for six elements, differences between mean shifts were 0.32 V off, where 0.25 was allowed and predicting no change gives 0.44. That supports a large change's direction, and not its size. The other quantities are unchecked. No measured shift was compared for Ge.", "limits": "There is no silicon channel, gate metal or fixed charge, and the layer was put at the interface by hand. The potentials have no explicit long-range electrostatics. PET-MAD's energies favour large dipoles more than r²SCAN's do, so it probably exaggerates differences between layers. The slab's free faces can set its gap. The melt's height is fixed by an assumed volume for each oxide, which the added thickness mostly repeats.", "note": "This is one small glass. Its step scatters from glass to glass by 0.6 to 1.2 V, depending on the layer, so only the mean of many is a prediction. A state's shares are as the DFT code divides it among the atoms, and another division would give other shares.", "zero_of_the_shifts": "The blank only adds HfO₂ to HfO₂, which should shift nothing, yet its vacuum step lies 0.26 ± 0.05 V from that of the stack with no layer, for an unknown cause. So the zero of these shifts is unsure by about that much, and those from the blank were mostly more negative than the measured ones.", "threshold_shift_of_all_cells_V": {"mean": -0.305, "standard_error": 0.086, "cells": 127, "mean_from_the_stack_with_no_layer": -0.042}, "r2SCAN": {"vacuum_step_hafnia_less_silica_eV": -1.693, "slab_gap_eV": 3.87, "highest_filled_state_shares": {"Si": 0.04, "O": 0.95, "Hf": 0.0, "Mg": 0.02, "Ge": 0.0}, "lowest_empty_state_shares": {"Si": 0.0, "O": 0.39, "Hf": 0.6, "Mg": 0.0, "Ge": 0.01}, "threshold_shift_V": 0.731, "largest_force_left_eV_per_angstrom": 0.09, "dopants": {"Ge": {"effective_coordination_number": 4.16, "oxygen_bond_angstrom": 1.789, "share_of_its_oxygens_on_Si": 0.0, "share_of_its_oxygens_on_Hf": 0.78}, "Mg": {"effective_coordination_number": 3.96, "oxygen_bond_angstrom": 1.978, "share_of_its_oxygens_on_Si": 0.39, "share_of_its_oxygens_on_Hf": 0.61}}, "Si_O_Si_bridges": 43, "oxygens_on_one_Si": 10, "O_O_bonds": 0}, "structure_from_the_learned_potentials": {"cell_angstrom": [10.5, 10.5, 28.0], "elements": "Si O Si O O Si Si O Si O O O O Si O Si O O O O Si O Si O O Si Si Si O O O O Si O O Si O O O Si O O O Si O Si O O O O O O O Si Si O O O O O O O Si Si Si O Si O O Si O O Hf Hf Hf Hf Hf O O O Hf Hf O Hf Hf O O O O O O Hf O O O O O O Hf Hf O Hf O O O O O O Hf O O O Hf O Hf O Hf Hf O O O O O Hf O Hf O O O O O Hf Hf O Hf Hf O O O O O O O O Mg Mg Ge O O Ge Mg O Mg O O O O O Mg Mg O O", "tags": "111100101001000000000101111000010101001010100010101100110001111111110011222122222111221121121212111112121112121222121121221212121221122121112122111111111111111111", "positions_angstrom": [[7.238, 4.752, 9.018], [2.634, 3.706, 13.382], [1.415, 2.766, 12.627], [1.892, 5.789, 12.295], [0.617, 8.298, 5.578], [5.634, 7.336, 8.258], [2.438, 5.31, 13.709], [6.863, 6.361, 8.708], [0.167, 9.508, 12.047], [8.092, 10.269, 7.654], [0.619, 5.64, 5.713], [4.971, 7.986, 9.612], [3.835, 1.949, 5.087], [0.667, 4.243, 6.543], [4.625, 6.351, 7.432], [8.202, 0.136, 6.059], [4.425, 3.103, 7.329], [7.179, 9.641, 5.248], [0.771, 4.534, 8.142], [8.822, 2.155, 8.288], [4.677, 1.736, 8.167], [5.993, 4.128, 9.747], [8.435, 2.931, 6.921], [2.658, 8.958, 8.964], [8.833, 6.049, 15.597], [4.187, 7.553, 14.901], [3.036, 1.113, 10.518], [1.352, 7.004, 6.174], [7.817, 1.752, 5.936], [5.42, 7.312, 5.086], [9.778, 3.491, 6.221], [0.443, 9.493, 10.407], [3.579, 0.453, 5.73], [8.427, 2.302, 11.814], [2.006, 3.444, 6.111], [3.66, 8.728, 10.201], [9.753, 10.49, 5.579], [1.272, 7.04, 7.807], [3.836, 6.122, 14.076], [5.799, 8.831, 5.652], [3.901, 10.258, 10.793], [2.869, 7.014, 5.625], [2.487, 1.831, 11.837], [7.788, 0.97, 8.702], [6.238, 1.427, 8.491], [0.658, 9.84, 6.075], [8.576, 4.402, 10.019], [2.009, 0.063, 5.521], [0.633, 6.48, 10.17], [0.725, 9.852, 7.684], [7.859, 0.405, 10.18], [2.808, 7.902, 11.298], [3.978, 0.544, 7.308], [3.627, 3.347, 5.933], [1.401, 7.063, 11.469], [1.825, 0.891, 9.478], [5.976, 8.555, 7.245], [4.214, 4.76, 5.334], [7.401, 4.099, 7.444], [8.648, 8.581, 14.497], [1.152, 10.255, 13.041], [3.982, 2.139, 9.614], [9.162, 3.707, 11.404], [1.427, 5.837, 8.904], [8.043, 0.703, 11.761], [6.242, 3.887, 14.519], [1.339, 9.882, 9.134], [9.006, 4.739, 12.652], [4.566, 9.791, 5.169], [4.319, 6.324, 5.829], [0.315, 3.322, 11.548], [2.866, 5.446, 9.397], [6.83, 4.38, 21.382], [9.417, 2.627, 22.481], [4.167, 9.629, 22.474], [5.661, 2.755, 18.785], [9.419, 9.627, 22.478], [8.27, 0.88, 22.906], [5.421, 6.128, 20.898], [2.699, 6.129, 21.093], [1.583, 4.38, 21.385], [5.359, 6.238, 18.68], [4.167, 4.483, 18.582], [0.371, 2.558, 18.641], [9.416, 6.126, 22.48], [5.461, 4.383, 22.857], [6.932, 2.942, 17.221], [1.704, 5.888, 17.396], [0.211, 7.882, 22.847], [1.063, 7.827, 19.131], [1.344, 0.932, 19.367], [1.584, 7.88, 21.377], [9.064, 6.549, 17.953], [8.269, 4.38, 22.909], [3.534, 4.141, 15.997], [0.21, 4.375, 22.855], [1.162, 5.388, 14.708], [6.701, 0.975, 19.237], [9.028, 8.041, 16.356], [7.015, 9.602, 18.388], [4.315, 6.929, 16.431], [6.832, 7.875, 21.379], [6.691, 4.522, 19.263], [2.696, 2.632, 21.097], [9.004, 9.271, 18.266], [1.524, 3.082, 17.073], [5.652, 0.766, 15.497], [0.172, 2.622, 20.899], [6.948, 2.337, 15.319], [7.951, 6.126, 21.087], [6.584, 7.854, 19.241], [5.418, 2.638, 20.897], [6.834, 0.88, 21.379], [2.696, 9.631, 21.086], [0.447, 9.83, 18.428], [5.46, 0.881, 22.846], [7.043, 9.706, 14.458], [2.529, 7.782, 17.255], [8.27, 7.873, 22.906], [1.518, 4.293, 19.279], [7.946, 2.632, 21.092], [3.02, 7.884, 22.904], [0.315, 7.893, 12.35], [4.167, 2.631, 22.483], [0.474, 8.703, 16.547], [1.581, 0.88, 21.379], [7.222, 9.03, 16.504], [3.02, 0.878, 22.905], [3.781, 7.495, 18.87], [0.169, 9.631, 20.893], [5.461, 7.88, 22.85], [9.773, 4.823, 14.43], [8.105, 4.774, 17.231], [3.02, 4.383, 22.914], [4.168, 6.13, 22.483], [0.214, 5.951, 18.848], [5.419, 9.626, 20.89], [5.013, 9.851, 17.717], [8.27, 0.869, 14.927], [0.67, 2.427, 14.076], [0.176, 6.125, 20.9], [4.2, 1.908, 17.764], [0.21, 0.875, 22.853], [7.943, 9.627, 21.097], [5.146, 5.089, 15.528], [3.906, 9.423, 19.315], [2.705, 4.352, 17.548], [9.224, 10.193, 12.207], [9.532, 4.106, 18.543], [4.277, 0.556, 16.644], [1.795, 9.857, 14.743], [8.958, 3.445, 15.674], [4.207, 4.228, 9.327], [2.796, 8.326, 15.183], [6.393, 5.735, 17.006], [5.405, 8.38, 14.317], [2.901, 0.762, 15.566], [6.819, 0.285, 12.718], [9.925, 1.648, 15.492], [2.435, 2.68, 15.276], [10.262, 1.087, 17.374], [2.468, 9.668, 17.906]]}, "structure_after_r2SCAN": {"cell_angstrom": [10.5, 10.5, 28.0], "elements": "Si O Si O O Si Si O Si O O O O Si O Si O O O O Si O Si O O Si Si Si O O O O Si O O Si O O O Si O O O Si O Si O O O O O O O Si Si O O O O O O O Si Si Si O Si O O Si O O Hf Hf Hf Hf Hf O O O Hf Hf O Hf Hf O O O O O O Hf O O O O O O Hf Hf O Hf O O O O O O Hf O O O Hf O Hf O Hf Hf O O O O O Hf O Hf O O O O O Hf Hf O Hf Hf O O O O O O O O Mg Mg Ge O O Ge Mg O Mg O O O O O Mg Mg O O", "tags": "111100101001000000000101111000010101001010100010101100110001111111110011222122222111221121121212111112121112121222121121221212121221122121112122111111111111111111", "positions_angstrom": [[7.239, 4.76, 8.997], [2.623, 3.798, 13.306], [1.416, 2.849, 12.548], [1.78, 5.855, 12.303], [0.617, 8.298, 5.578], [5.634, 7.336, 8.258], [2.412, 5.388, 13.684], [6.863, 6.361, 8.708], [0.152, 9.581, 12.008], [8.092, 10.269, 7.654], [0.619, 5.64, 5.713], [4.962, 7.988, 9.611], [3.835, 1.949, 5.087], [0.667, 4.243, 6.543], [4.625, 6.351, 7.432], [8.202, 0.136, 6.059], [4.425, 3.103, 7.329], [7.179, 9.641, 5.248], [0.771, 4.534, 8.142], [8.822, 2.155, 8.288], [4.677, 1.736, 8.167], [6.014, 4.114, 9.736], [8.435, 2.931, 6.921], [2.654, 8.984, 8.954], [8.826, 6.223, 15.445], [4.116, 7.688, 14.837], [3.044, 1.133, 10.515], [1.352, 7.004, 6.174], [7.817, 1.752, 5.936], [5.42, 7.312, 5.086], [9.778, 3.491, 6.221], [0.404, 9.523, 10.371], [3.579, 0.453, 5.73], [8.43, 2.403, 11.749], [2.006, 3.444, 6.111], [3.649, 8.74, 10.19], [9.753, 10.49, 5.579], [1.272, 7.04, 7.807], [3.785, 6.266, 13.996], [5.799, 8.831, 5.652], [3.894, 10.268, 10.79], [2.869, 7.014, 5.625], [2.501, 1.894, 11.809], [7.788, 0.97, 8.702], [6.238, 1.427, 8.491], [0.658, 9.84, 6.075], [8.611, 4.453, 9.931], [2.009, 0.063, 5.521], [0.594, 6.501, 10.148], [0.725, 9.852, 7.684], [7.89, 0.414, 10.173], [2.767, 7.922, 11.273], [3.978, 0.544, 7.308], [3.627, 3.347, 5.933], [1.339, 7.118, 11.438], [1.827, 0.91, 9.482], [5.976, 8.555, 7.245], [4.214, 4.76, 5.334], [7.401, 4.099, 7.444], [8.541, 8.689, 14.354], [1.202, 10.297, 12.952], [3.994, 2.146, 9.61], [9.189, 3.784, 11.313], [1.416, 5.841, 8.903], [8.062, 0.807, 11.725], [6.258, 4.089, 14.369], [1.336, 9.908, 9.126], [9.022, 4.85, 12.526], [4.566, 9.791, 5.169], [4.319, 6.324, 5.829], [0.334, 3.389, 11.449], [2.847, 5.446, 9.425], [6.707, 4.586, 21.23], [9.294, 2.833, 22.329], [4.044, 9.835, 22.322], [5.591, 2.958, 18.622], [9.296, 9.833, 22.326], [8.147, 1.086, 22.754], [5.298, 6.334, 20.746], [2.576, 6.335, 20.941], [1.46, 4.586, 21.233], [5.276, 6.445, 18.498], [4.081, 4.685, 18.418], [0.273, 2.768, 18.502], [9.293, 6.332, 22.328], [5.338, 4.589, 22.705], [6.842, 3.14, 17.045], [1.623, 6.076, 17.263], [0.087, 8.088, 22.695], [0.963, 8.019, 18.962], [1.243, 1.145, 19.224], [1.46, 8.086, 21.225], [8.974, 6.747, 17.797], [8.146, 4.586, 22.757], [3.472, 4.312, 15.837], [0.087, 4.581, 22.703], [1.144, 5.447, 14.694], [6.621, 1.181, 19.085], [8.972, 8.228, 16.219], [6.959, 9.799, 18.262], [4.246, 7.067, 16.376], [6.709, 8.081, 21.227], [6.584, 4.731, 19.114], [2.573, 2.838, 20.945], [8.939, 9.451, 18.133], [1.473, 3.247, 16.955], [5.575, 0.962, 15.367], [0.049, 2.828, 20.747], [6.895, 2.499, 15.151], [7.828, 6.332, 20.935], [6.5, 8.047, 19.09], [5.294, 2.844, 20.746], [6.71, 1.086, 21.227], [2.573, 9.837, 20.934], [0.365, 10.051, 18.279], [5.336, 1.087, 22.694], [6.968, 9.836, 14.351], [2.455, 7.965, 17.181], [8.147, 8.079, 22.754], [1.406, 4.493, 19.144], [7.823, 2.838, 20.94], [2.897, 8.09, 22.752], [0.254, 7.962, 12.312], [4.044, 2.837, 22.331], [0.401, 8.965, 16.363], [1.458, 1.086, 21.227], [7.175, 9.223, 16.384], [2.897, 1.084, 22.753], [3.703, 7.709, 18.775], [0.046, 9.837, 20.741], [5.338, 8.086, 22.698], [9.756, 4.975, 14.301], [8.043, 4.959, 17.037], [2.896, 4.589, 22.762], [4.045, 6.336, 22.331], [0.109, 6.146, 18.699], [5.296, 9.832, 20.738], [4.957, 10.007, 17.573], [8.209, 1.001, 14.837], [0.648, 2.515, 13.977], [0.053, 6.331, 20.748], [4.133, 2.075, 17.636], [0.087, 1.081, 22.701], [7.82, 9.833, 20.945], [5.118, 5.23, 15.376], [3.836, 9.638, 19.178], [2.628, 4.547, 17.382], [9.255, 10.345, 12.22], [9.44, 4.312, 18.374], [4.217, 0.721, 16.515], [1.67, 9.967, 14.736], [8.912, 3.606, 15.516], [4.221, 4.241, 9.34], [2.731, 8.457, 15.113], [6.343, 5.922, 16.839], [5.34, 8.509, 14.265], [2.829, 0.893, 15.461], [6.792, 0.427, 12.635], [9.852, 1.808, 15.355], [2.384, 2.799, 15.181], [10.163, 1.296, 17.247], [2.388, 9.864, 17.795]]}, "run_times": ["melt and quench of 2 cells with the learned potential PET-MAD, 64 runs (162 atoms): 1,965 to 5,062 s each on 4 vCPUs (AMD EPYC, Intel Xeon).", "r²SCAN relaxation, 128 runs (162 atoms): 95 to 1,274 s each on 16 vCPUs (AMD EPYC, Intel Xeon).", "HSE06 single point, 3 runs (162 atoms): 422 to 584 s each on 16 vCPUs (AMD EPYC)."]}